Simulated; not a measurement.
{"formula": "Tl2InGaI4", "space_group": "P2/m", "property": "electric field gradients and quadrupole couplings", "method": {"name": "r²SCAN+rVV10", "program": "dft", "known_error": "In our tests on 74 crystals, 83 quadrupole couplings of various elements lay typically 10% from the measured ones, and within 25% four times in five, though small ones can be far off."}, "notes": ["The gradients are for atoms at rest. Vzz is the tensor's principal value of largest size. A coupling is the size of eQVzz/h, for the isotope's tabulated quadrupole moment Q (Stone, IAEA, INDC(NDS)-0833, 2021). A site's number counts its element's sites in the structure's order.", "Spin–orbit coupling is left out, which can move the gradients at and beside Tl, In and I. In our tests it moved some heavy elements' by next to nothing, and Bi's in Bi₂Se₃ by over half.", "We haven't compared a gradient at Tl1 and Tl2 with measurement, so the known error doesn't cover it.", "The remaining notes are on the crystal's structure and ground state.", "Without spin–orbit coupling, the gap in r²SCAN+rVV10 of a halide of Tl or Pb is typically about 10% too narrow.", "With spin–orbit coupling a gap in r²SCAN+rVV10 is usually too narrow, so it needn't be nearer the real one than the gap without."], "caution": "Some of these results are doubtful; see the notes after them.", "structure": {"cell": {"a": 8.372, "b": 4.814, "c": 8.371, "beta": 109.32}, "sites": [["Tl", "1a", 0, 0, 0], ["Tl", "1e", 0.5, 0.5, 0], ["In", "1f", 0, 0.5, 0.5], ["Ga", "1g", 0.5, 0, 0.5], ["I", "2m", 0.2547, 0, 0.7408], ["I", "2n", 0.2621, 0.5, 0.2643]], "relaxed_in": "r²SCAN+rVV10", "starting_structure": "a calculated one from the Alexandria database"}, "values": {"sites": {"Tl1": {"Vzz_1e21_V_per_m2": -1.06, "asymmetry": 0.74}, "Tl2": {"Vzz_1e21_V_per_m2": -1.52, "asymmetry": 0.69}, "In": {"Vzz_1e21_V_per_m2": 0.55, "asymmetry": 0.82, "isotope": "115In", "quadrupole_coupling_size_MHz": 10.2, "highest_NQR_line_MHz": 1.61}, "Ga": {"Vzz_1e21_V_per_m2": 0.188, "asymmetry": 0.35, "isotope": "69Ga", "quadrupole_coupling_size_MHz": 0.776, "highest_NQR_line_MHz": 0.396}, "I1": {"Vzz_1e21_V_per_m2": 1.69, "asymmetry": 0.22, "Vzz_axis": "along its bonds to Ga and Tl", "isotope": "127I", "quadrupole_coupling_size_MHz": 28.1, "highest_NQR_line_MHz": 8.34}, "I2": {"Vzz_1e21_V_per_m2": -1.7, "asymmetry": 0.09, "Vzz_axis": "along its bonds to In and Tl", "isotope": "127I", "quadrupole_coupling_size_MHz": 28.3, "highest_NQR_line_MHz": 8.46}}}, "ground_state": {"method": "r²SCAN+rVV10", "program": "dft", "energy_above_hull_meV_per_atom": 76, "magnetic_order": "none"}, "notes_on_the_results": {"notes": ["By Löwdin's projections, I1's p orbital along the axis of Vzz holds 1.73 electrons, and the two across it 1.73 each on average; I2's p orbital along the axis of Vzz holds 1.73 electrons, and the two across it 1.73 each on average. These counts move charge from anions to cations, so they compare only between sites with like neighbours, and to about 0.03 electron. In our tests an imbalance of under 0.2 electron followed the gradient poorly.", "Where the asymmetry is near 1, Vzz's sign and axis say little."]}, "run_times": {"this_property": ["r²SCAN+rVV10 single point with electric field gradients (8 atoms, 120 k-points): 48 s on 4 vCPUs (Intel Xeon).", "r²SCAN+rVV10 single point (8 atoms, 120 k-points): 61 s on 4 vCPUs (Intel Xeon).", "Together these used 7.3 vCPU-minutes."]}}